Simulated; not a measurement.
{"series": "A molecule breaks one of a surface atom's bonds (the proton's relay: H₂O; the surface: α-quartz SiO₂(0001) with 9.7 geminal silanols per nm²; the site: 1; the bond: to *O (a back bond); the atom's end groups: F₂; the atom's bonds to the solid: 2)", "what_changes": "the etchant", "about": "These values are gathered from the members' own records, and the series may have further members that aren't given here. A pair of members is compared in the methods that have both. The methods disagree on it if two put it in opposite orders, each by more than any stated margin, and it's otherwise too close to tell if one is within that margin. Signs are counted likewise. A percentage is null where the mean size is within the margin. Agreement between methods doesn't show that they're right.", "quantities": [{"quantity": "the barrier from the lowest earlier minimum on the surface to the saddle, in eV", "methods_and_checks": [{"for": ["HCl"], "about": "Plane-wave PAW DFT on slabs in VASP 6.6.1, with no zero-point terms. A learned potential proposed the structures, r²SCAN+rVV10 converged them, and any other method is a single point on those. Where 17 saddles from the same search were set against experiments, mostly for small molecules on silicon and metals, r²SCAN+rVV10's energy from the gas was off by 0.38 eV on average (70% of their mean size), and too low in 16. Against seven measured activation energies of eliminations from silanes, halodisilanes and germanes in the gas, r²SCAN+rVV10 with zero-point terms was off by 0.18 eV on average (8%), and missed our mark on the changes between like reactions (0.28 eV off, or about 100% of their mean size). On those molecules ωB97M-V (7%) and CCSD(T) (5%) met our marks. The highest step of one atom's removal didn't predict the measured activation energies of eight whole etches of Si and SiO₂, and missed our mark. Three of those, all by halogens or their atoms, had a stage for which no path to a stable product was found, and the other five were off by 0.8 eV on average (about 80%). These checks, and any counts of repeated searches, are from calculations in our DFT code, another code. The quickest 26 of 28 steps that were searched afresh in both codes had the same sort of outcome, though in one a search found only a part of the path. Their r²SCAN+rVV10 barriers and other energies differed by a mean 0.018 eV (under 2%), and by at most 0.05 eV but for two reaction energies (0.13 and 0.28 eV), whose searches probably found different products. The other 2 weren't compared. RPBE has no dispersion term, so can put a state that dispersion binds, as it does a large adsorbed molecule, far too high. The methods' agreement is therefore also counted without it."}, {"for": ["H₂O"], "about": "Plane-wave PAW DFT on slabs in VASP 6.6.1, with no zero-point terms. A learned potential proposed the structures, r²SCAN+rVV10 converged them, and any other method is a single point on those. Where 17 saddles from the same search were set against experiments, mostly for small molecules on silicon and metals, r²SCAN+rVV10's energy from the gas was off by 0.38 eV on average (70% of their mean size), and too low in 16. Against seven measured activation energies of eliminations from silanes, halodisilanes and germanes in the gas, r²SCAN+rVV10 with zero-point terms was off by 0.18 eV on average (8%), and missed our mark on the changes between like reactions (0.28 eV off, or about 100% of their mean size). On those molecules ωB97M-V (7%) and CCSD(T) (5%) met our marks. The highest step of one atom's removal didn't predict the measured activation energies of eight whole etches of Si and SiO₂, and missed our mark. Three of those, all by halogens or their atoms, had a stage for which no path to a stable product was found, and the other five were off by 0.8 eV on average (about 80%). These checks, and any counts of repeated searches, are from calculations in our DFT code, another code. The quickest 26 of 28 steps that were searched afresh in both codes had the same sort of outcome, though in one a search found only a part of the path. Their r²SCAN+rVV10 barriers and other energies differed by a mean 0.018 eV (under 2%), and by at most 0.05 eV but for two reaction energies (0.13 and 0.28 eV), whose searches probably found different products. The other 2 weren't compared. RPBE has no dispersion term, so can put a state that dispersion binds, as it does a large adsorbed molecule, far too high. The methods' agreement is therefore also counted without it. A value “on a cluster” is a hybrid's on the slab, corrected to the named method on a cluster that is cut from it, and so isn't independent of that hybrid's."}], "members": [{"member": "HCl", "note": "In its adsorbed complex a proton is shared or has passed to a base. A proton is held on the way by the surface's own O, so the surface helps this path as a base or a relay would. The relay gives its proton to a neighbouring silanol, which delivers it at the highest saddle, without the relay. ", "r²SCAN+rVV10": 1.34, "HSE06-D3(BJ)": 1.41, "rev-vdW-DF2": 1.31, "RPBE": 1.6}, {"member": "H₂O", "r²SCAN+rVV10": 1.34, "CCSD(T) on a cluster": 1.69, "HSE06-D3(BJ)": 1.54, "rev-vdW-DF2": 1.36, "RPBE": 1.99, "ωB97M-V on a cluster": 1.54}], "agreement": {"margin": 0.03, "all methods but RPBE and CCSD(T) on a cluster and ωB97M-V on a cluster": {"on_each_member's_sign": {"agree": 2, "disagree": 0}, "on_each_pair's_order": {"agree": 0, "disagree": 0, "too_close_to_tell": 1}}, "all methods": {"on_each_member's_sign": {"agree": 2, "disagree": 0}, "on_each_pair's_order": {"agree": 0, "disagree": 0, "too_close_to_tell": 1}}, "HSE06-D3(BJ) against r²SCAN+rVV10": {"on_each_member's_sign": {"agree": 2, "disagree": 0}, "on_each_pair's_order": {"agree": 0, "disagree": 0, "too_close_to_tell": 1}, "mean_difference": 0.135, "mean_absolute_difference_as_percent_of_the_mean_size": 10.1, "mean_absolute_difference_in_changes_between_members_as_percent_of_their_mean_size": null}, "rev-vdW-DF2 against r²SCAN+rVV10": {"on_each_member's_sign": {"agree": 2, "disagree": 0}, "on_each_pair's_order": {"agree": 0, "disagree": 0, "too_close_to_tell": 1}, "mean_difference": -0.005, "mean_absolute_difference_as_percent_of_the_mean_size": 1.9, "mean_absolute_difference_in_changes_between_members_as_percent_of_their_mean_size": null}, "RPBE against r²SCAN+rVV10": {"on_each_member's_sign": {"agree": 2, "disagree": 0}, "on_each_pair's_order": {"agree": 0, "disagree": 0, "too_close_to_tell": 1}, "mean_difference": 0.455, "mean_absolute_difference_as_percent_of_the_mean_size": 34.0, "mean_absolute_difference_in_changes_between_members_as_percent_of_their_mean_size": null}}}, {"quantity": "the largest rise on the whole way from the reactants to the products, any desorption included, in eV", "methods_and_checks": [{"for": ["HCl"], "about": "Plane-wave PAW DFT on slabs in VASP 6.6.1, with no zero-point terms. A learned potential proposed the structures, r²SCAN+rVV10 converged them, and any other method is a single point on those. Where 17 saddles from the same search were set against experiments, mostly for small molecules on silicon and metals, r²SCAN+rVV10's energy from the gas was off by 0.38 eV on average (70% of their mean size), and too low in 16. Against seven measured activation energies of eliminations from silanes, halodisilanes and germanes in the gas, r²SCAN+rVV10 with zero-point terms was off by 0.18 eV on average (8%), and missed our mark on the changes between like reactions (0.28 eV off, or about 100% of their mean size). On those molecules ωB97M-V (7%) and CCSD(T) (5%) met our marks. The highest step of one atom's removal didn't predict the measured activation energies of eight whole etches of Si and SiO₂, and missed our mark. Three of those, all by halogens or their atoms, had a stage for which no path to a stable product was found, and the other five were off by 0.8 eV on average (about 80%). These checks, and any counts of repeated searches, are from calculations in our DFT code, another code. The quickest 26 of 28 steps that were searched afresh in both codes had the same sort of outcome, though in one a search found only a part of the path. Their r²SCAN+rVV10 barriers and other energies differed by a mean 0.018 eV (under 2%), and by at most 0.05 eV but for two reaction energies (0.13 and 0.28 eV), whose searches probably found different products. The other 2 weren't compared. RPBE has no dispersion term, so can put a state that dispersion binds, as it does a large adsorbed molecule, far too high. The methods' agreement is therefore also counted without it."}, {"for": ["H₂O"], "about": "Plane-wave PAW DFT on slabs in VASP 6.6.1, with no zero-point terms. A learned potential proposed the structures, r²SCAN+rVV10 converged them, and any other method is a single point on those. Where 17 saddles from the same search were set against experiments, mostly for small molecules on silicon and metals, r²SCAN+rVV10's energy from the gas was off by 0.38 eV on average (70% of their mean size), and too low in 16. Against seven measured activation energies of eliminations from silanes, halodisilanes and germanes in the gas, r²SCAN+rVV10 with zero-point terms was off by 0.18 eV on average (8%), and missed our mark on the changes between like reactions (0.28 eV off, or about 100% of their mean size). On those molecules ωB97M-V (7%) and CCSD(T) (5%) met our marks. The highest step of one atom's removal didn't predict the measured activation energies of eight whole etches of Si and SiO₂, and missed our mark. Three of those, all by halogens or their atoms, had a stage for which no path to a stable product was found, and the other five were off by 0.8 eV on average (about 80%). These checks, and any counts of repeated searches, are from calculations in our DFT code, another code. The quickest 26 of 28 steps that were searched afresh in both codes had the same sort of outcome, though in one a search found only a part of the path. Their r²SCAN+rVV10 barriers and other energies differed by a mean 0.018 eV (under 2%), and by at most 0.05 eV but for two reaction energies (0.13 and 0.28 eV), whose searches probably found different products. The other 2 weren't compared. RPBE has no dispersion term, so can put a state that dispersion binds, as it does a large adsorbed molecule, far too high. The methods' agreement is therefore also counted without it. A value “on a cluster” is a hybrid's on the slab, corrected to the named method on a cluster that is cut from it, and so isn't independent of that hybrid's."}], "members": [{"member": "HCl", "note": "In its adsorbed complex a proton is shared or has passed to a base. It includes the relay's own desorption. A proton is held on the way by the surface's own O, so the surface helps this path as a base or a relay would. The relay gives its proton to a neighbouring silanol, which delivers it at the highest saddle, without the relay. ", "r²SCAN+rVV10": 1.42, "HSE06-D3(BJ)": 1.41, "rev-vdW-DF2": 1.38, "RPBE": 1.6}, {"member": "H₂O", "r²SCAN+rVV10": 1.34, "CCSD(T) on a cluster": 1.69, "HSE06-D3(BJ)": 1.54, "rev-vdW-DF2": 1.36, "RPBE": 1.99, "ωB97M-V on a cluster": 1.54}], "agreement": {"margin": 0.03, "all methods but RPBE and CCSD(T) on a cluster and ωB97M-V on a cluster": {"on_each_member's_sign": {"agree": 2, "disagree": 0}, "on_each_pair's_order": {"agree": 0, "disagree": 1}}, "all methods": {"on_each_member's_sign": {"agree": 2, "disagree": 0}, "on_each_pair's_order": {"agree": 0, "disagree": 1}}, "HSE06-D3(BJ) against r²SCAN+rVV10": {"on_each_member's_sign": {"agree": 2, "disagree": 0}, "on_each_pair's_order": {"agree": 0, "disagree": 1}, "mean_difference": 0.095, "mean_absolute_difference_as_percent_of_the_mean_size": 7.6, "mean_absolute_difference_in_changes_between_members_as_percent_of_their_mean_size": 262.5}, "rev-vdW-DF2 against r²SCAN+rVV10": {"on_each_member's_sign": {"agree": 2, "disagree": 0}, "on_each_pair's_order": {"agree": 0, "disagree": 0, "too_close_to_tell": 1}, "mean_difference": -0.01, "mean_absolute_difference_as_percent_of_the_mean_size": 2.2, "mean_absolute_difference_in_changes_between_members_as_percent_of_their_mean_size": 75.0}, "RPBE against r²SCAN+rVV10": {"on_each_member's_sign": {"agree": 2, "disagree": 0}, "on_each_pair's_order": {"agree": 0, "disagree": 1}, "mean_difference": 0.415, "mean_absolute_difference_as_percent_of_the_mean_size": 30.1, "mean_absolute_difference_in_changes_between_members_as_percent_of_their_mean_size": 587.5}}}, {"quantity": "the saddle's energy from the gas, in eV", "methods_and_checks": [{"for": ["HCl"], "about": "Plane-wave PAW DFT on slabs in VASP 6.6.1, with no zero-point terms. A learned potential proposed the structures, r²SCAN+rVV10 converged them, and any other method is a single point on those. Where 17 saddles from the same search were set against experiments, mostly for small molecules on silicon and metals, r²SCAN+rVV10's energy from the gas was off by 0.38 eV on average (70% of their mean size), and too low in 16. Against seven measured activation energies of eliminations from silanes, halodisilanes and germanes in the gas, r²SCAN+rVV10 with zero-point terms was off by 0.18 eV on average (8%), and missed our mark on the changes between like reactions (0.28 eV off, or about 100% of their mean size). On those molecules ωB97M-V (7%) and CCSD(T) (5%) met our marks. The highest step of one atom's removal didn't predict the measured activation energies of eight whole etches of Si and SiO₂, and missed our mark. Three of those, all by halogens or their atoms, had a stage for which no path to a stable product was found, and the other five were off by 0.8 eV on average (about 80%). These checks, and any counts of repeated searches, are from calculations in our DFT code, another code. The quickest 26 of 28 steps that were searched afresh in both codes had the same sort of outcome, though in one a search found only a part of the path. Their r²SCAN+rVV10 barriers and other energies differed by a mean 0.018 eV (under 2%), and by at most 0.05 eV but for two reaction energies (0.13 and 0.28 eV), whose searches probably found different products. The other 2 weren't compared. RPBE has no dispersion term, so can put a state that dispersion binds, as it does a large adsorbed molecule, far too high. The methods' agreement is therefore also counted without it."}, {"for": ["H₂O"], "about": "Plane-wave PAW DFT on slabs in VASP 6.6.1, with no zero-point terms. A learned potential proposed the structures, r²SCAN+rVV10 converged them, and any other method is a single point on those. Where 17 saddles from the same search were set against experiments, mostly for small molecules on silicon and metals, r²SCAN+rVV10's energy from the gas was off by 0.38 eV on average (70% of their mean size), and too low in 16. Against seven measured activation energies of eliminations from silanes, halodisilanes and germanes in the gas, r²SCAN+rVV10 with zero-point terms was off by 0.18 eV on average (8%), and missed our mark on the changes between like reactions (0.28 eV off, or about 100% of their mean size). On those molecules ωB97M-V (7%) and CCSD(T) (5%) met our marks. The highest step of one atom's removal didn't predict the measured activation energies of eight whole etches of Si and SiO₂, and missed our mark. Three of those, all by halogens or their atoms, had a stage for which no path to a stable product was found, and the other five were off by 0.8 eV on average (about 80%). These checks, and any counts of repeated searches, are from calculations in our DFT code, another code. The quickest 26 of 28 steps that were searched afresh in both codes had the same sort of outcome, though in one a search found only a part of the path. Their r²SCAN+rVV10 barriers and other energies differed by a mean 0.018 eV (under 2%), and by at most 0.05 eV but for two reaction energies (0.13 and 0.28 eV), whose searches probably found different products. The other 2 weren't compared. RPBE has no dispersion term, so can put a state that dispersion binds, as it does a large adsorbed molecule, far too high. The methods' agreement is therefore also counted without it. A value “on a cluster” is a hybrid's on the slab, corrected to the named method on a cluster that is cut from it, and so isn't independent of that hybrid's."}], "members": [{"member": "HCl", "note": "In its adsorbed complex a proton is shared or has passed to a base. A proton is held on the way by the surface's own O, so the surface helps this path as a base or a relay would. The relay gives its proton to a neighbouring silanol, which delivers it at the highest saddle, without the relay. ", "r²SCAN+rVV10": 0.1, "HSE06-D3(BJ)": 0.26, "rev-vdW-DF2": 0.19, "RPBE": 1.2}, {"member": "H₂O", "r²SCAN+rVV10": 0.06, "CCSD(T) on a cluster": 0.53, "HSE06-D3(BJ)": 0.36, "rev-vdW-DF2": 0.19, "RPBE": 1.44, "ωB97M-V on a cluster": 0.38}], "agreement": {"margin": 0.03, "all methods but RPBE and CCSD(T) on a cluster and ωB97M-V on a cluster": {"on_each_member's_sign": {"agree": 2, "disagree": 0}, "on_each_pair's_order": {"agree": 0, "disagree": 1}}, "all methods": {"on_each_member's_sign": {"agree": 2, "disagree": 0}, "on_each_pair's_order": {"agree": 0, "disagree": 1}}, "HSE06-D3(BJ) against r²SCAN+rVV10": {"on_each_member's_sign": {"agree": 2, "disagree": 0}, "on_each_pair's_order": {"agree": 0, "disagree": 1}, "mean_difference": 0.23, "mean_absolute_difference_as_percent_of_the_mean_size": 287.5, "mean_absolute_difference_in_changes_between_members_as_percent_of_their_mean_size": 350.0}, "rev-vdW-DF2 against r²SCAN+rVV10": {"on_each_member's_sign": {"agree": 2, "disagree": 0}, "on_each_pair's_order": {"agree": 0, "disagree": 0, "too_close_to_tell": 1}, "mean_difference": 0.11, "mean_absolute_difference_as_percent_of_the_mean_size": 137.5, "mean_absolute_difference_in_changes_between_members_as_percent_of_their_mean_size": 100.0}, "RPBE against r²SCAN+rVV10": {"on_each_member's_sign": {"agree": 2, "disagree": 0}, "on_each_pair's_order": {"agree": 0, "disagree": 1}, "mean_difference": 1.24, "mean_absolute_difference_as_percent_of_the_mean_size": 1550.0, "mean_absolute_difference_in_changes_between_members_as_percent_of_their_mean_size": 700.0}}}, {"quantity": "the adsorption energy, in eV", "methods_and_checks": [{"for": ["HCl"], "about": "Plane-wave PAW DFT on slabs in VASP 6.6.1, with no zero-point terms. A learned potential proposed the structures, r²SCAN+rVV10 converged them, and any other method is a single point on those. Where 17 saddles from the same search were set against experiments, mostly for small molecules on silicon and metals, r²SCAN+rVV10's energy from the gas was off by 0.38 eV on average (70% of their mean size), and too low in 16. Against seven measured activation energies of eliminations from silanes, halodisilanes and germanes in the gas, r²SCAN+rVV10 with zero-point terms was off by 0.18 eV on average (8%), and missed our mark on the changes between like reactions (0.28 eV off, or about 100% of their mean size). On those molecules ωB97M-V (7%) and CCSD(T) (5%) met our marks. The highest step of one atom's removal didn't predict the measured activation energies of eight whole etches of Si and SiO₂, and missed our mark. Three of those, all by halogens or their atoms, had a stage for which no path to a stable product was found, and the other five were off by 0.8 eV on average (about 80%). These checks, and any counts of repeated searches, are from calculations in our DFT code, another code. The quickest 26 of 28 steps that were searched afresh in both codes had the same sort of outcome, though in one a search found only a part of the path. Their r²SCAN+rVV10 barriers and other energies differed by a mean 0.018 eV (under 2%), and by at most 0.05 eV but for two reaction energies (0.13 and 0.28 eV), whose searches probably found different products. The other 2 weren't compared. RPBE has no dispersion term, so can put a state that dispersion binds, as it does a large adsorbed molecule, far too high. The methods' agreement is therefore also counted without it."}, {"for": ["H₂O"], "about": "Plane-wave PAW DFT on slabs in VASP 6.6.1, with no zero-point terms. A learned potential proposed the structures, r²SCAN+rVV10 converged them, and any other method is a single point on those. Where 17 saddles from the same search were set against experiments, mostly for small molecules on silicon and metals, r²SCAN+rVV10's energy from the gas was off by 0.38 eV on average (70% of their mean size), and too low in 16. Against seven measured activation energies of eliminations from silanes, halodisilanes and germanes in the gas, r²SCAN+rVV10 with zero-point terms was off by 0.18 eV on average (8%), and missed our mark on the changes between like reactions (0.28 eV off, or about 100% of their mean size). On those molecules ωB97M-V (7%) and CCSD(T) (5%) met our marks. The highest step of one atom's removal didn't predict the measured activation energies of eight whole etches of Si and SiO₂, and missed our mark. Three of those, all by halogens or their atoms, had a stage for which no path to a stable product was found, and the other five were off by 0.8 eV on average (about 80%). These checks, and any counts of repeated searches, are from calculations in our DFT code, another code. The quickest 26 of 28 steps that were searched afresh in both codes had the same sort of outcome, though in one a search found only a part of the path. Their r²SCAN+rVV10 barriers and other energies differed by a mean 0.018 eV (under 2%), and by at most 0.05 eV but for two reaction energies (0.13 and 0.28 eV), whose searches probably found different products. The other 2 weren't compared. RPBE has no dispersion term, so can put a state that dispersion binds, as it does a large adsorbed molecule, far too high. The methods' agreement is therefore also counted without it. A value “on a cluster” is a hybrid's on the slab, corrected to the named method on a cluster that is cut from it, and so isn't independent of that hybrid's."}], "members": [{"member": "HCl", "note": "In its adsorbed complex a proton is shared or has passed to a base.", "r²SCAN+rVV10": -1.24, "HSE06-D3(BJ)": -1.14, "rev-vdW-DF2": -1.12, "RPBE": -0.4}, {"member": "H₂O", "r²SCAN+rVV10": -1.28, "CCSD(T) on a cluster": -1.15, "HSE06-D3(BJ)": -1.17, "rev-vdW-DF2": -1.18, "RPBE": -0.55, "ωB97M-V on a cluster": -1.16}], "agreement": {"margin": 0.03, "all methods but RPBE and CCSD(T) on a cluster and ωB97M-V on a cluster": {"on_each_member's_sign": {"agree": 2, "disagree": 0}, "on_each_pair's_order": {"agree": 0, "disagree": 0, "too_close_to_tell": 1}}, "all methods": {"on_each_member's_sign": {"agree": 2, "disagree": 0}, "on_each_pair's_order": {"agree": 0, "disagree": 0, "too_close_to_tell": 1}}, "HSE06-D3(BJ) against r²SCAN+rVV10": {"on_each_member's_sign": {"agree": 2, "disagree": 0}, "on_each_pair's_order": {"agree": 0, "disagree": 0, "too_close_to_tell": 1}, "mean_difference": 0.105, "mean_absolute_difference_as_percent_of_the_mean_size": 8.3, "mean_absolute_difference_in_changes_between_members_as_percent_of_their_mean_size": 25.0}, "rev-vdW-DF2 against r²SCAN+rVV10": {"on_each_member's_sign": {"agree": 2, "disagree": 0}, "on_each_pair's_order": {"agree": 1, "disagree": 0}, "mean_difference": 0.11, "mean_absolute_difference_as_percent_of_the_mean_size": 8.7, "mean_absolute_difference_in_changes_between_members_as_percent_of_their_mean_size": 50.0}, "RPBE against r²SCAN+rVV10": {"on_each_member's_sign": {"agree": 2, "disagree": 0}, "on_each_pair's_order": {"agree": 1, "disagree": 0}, "mean_difference": 0.785, "mean_absolute_difference_as_percent_of_the_mean_size": 62.3, "mean_absolute_difference_in_changes_between_members_as_percent_of_their_mean_size": 275.0}}}, {"quantity": "the reaction energy, in eV", "methods_and_checks": [{"for": ["HCl"], "about": "Plane-wave PAW DFT on slabs in VASP 6.6.1, with no zero-point terms. A learned potential proposed the structures, r²SCAN+rVV10 converged them, and any other method is a single point on those. Where 17 saddles from the same search were set against experiments, mostly for small molecules on silicon and metals, r²SCAN+rVV10's energy from the gas was off by 0.38 eV on average (70% of their mean size), and too low in 16. Against seven measured activation energies of eliminations from silanes, halodisilanes and germanes in the gas, r²SCAN+rVV10 with zero-point terms was off by 0.18 eV on average (8%), and missed our mark on the changes between like reactions (0.28 eV off, or about 100% of their mean size). On those molecules ωB97M-V (7%) and CCSD(T) (5%) met our marks. The highest step of one atom's removal didn't predict the measured activation energies of eight whole etches of Si and SiO₂, and missed our mark. Three of those, all by halogens or their atoms, had a stage for which no path to a stable product was found, and the other five were off by 0.8 eV on average (about 80%). These checks, and any counts of repeated searches, are from calculations in our DFT code, another code. The quickest 26 of 28 steps that were searched afresh in both codes had the same sort of outcome, though in one a search found only a part of the path. Their r²SCAN+rVV10 barriers and other energies differed by a mean 0.018 eV (under 2%), and by at most 0.05 eV but for two reaction energies (0.13 and 0.28 eV), whose searches probably found different products. The other 2 weren't compared. RPBE has no dispersion term, so can put a state that dispersion binds, as it does a large adsorbed molecule, far too high. The methods' agreement is therefore also counted without it."}, {"for": ["H₂O"], "about": "Plane-wave PAW DFT on slabs in VASP 6.6.1, with no zero-point terms. A learned potential proposed the structures, r²SCAN+rVV10 converged them, and any other method is a single point on those. Where 17 saddles from the same search were set against experiments, mostly for small molecules on silicon and metals, r²SCAN+rVV10's energy from the gas was off by 0.38 eV on average (70% of their mean size), and too low in 16. Against seven measured activation energies of eliminations from silanes, halodisilanes and germanes in the gas, r²SCAN+rVV10 with zero-point terms was off by 0.18 eV on average (8%), and missed our mark on the changes between like reactions (0.28 eV off, or about 100% of their mean size). On those molecules ωB97M-V (7%) and CCSD(T) (5%) met our marks. The highest step of one atom's removal didn't predict the measured activation energies of eight whole etches of Si and SiO₂, and missed our mark. Three of those, all by halogens or their atoms, had a stage for which no path to a stable product was found, and the other five were off by 0.8 eV on average (about 80%). These checks, and any counts of repeated searches, are from calculations in our DFT code, another code. The quickest 26 of 28 steps that were searched afresh in both codes had the same sort of outcome, though in one a search found only a part of the path. Their r²SCAN+rVV10 barriers and other energies differed by a mean 0.018 eV (under 2%), and by at most 0.05 eV but for two reaction energies (0.13 and 0.28 eV), whose searches probably found different products. The other 2 weren't compared. RPBE has no dispersion term, so can put a state that dispersion binds, as it does a large adsorbed molecule, far too high. The methods' agreement is therefore also counted without it. A value “on a cluster” is a hybrid's on the slab, corrected to the named method on a cluster that is cut from it, and so isn't independent of that hybrid's."}], "members": [{"member": "HCl", "note": "In its adsorbed complex a proton is shared or has passed to a base. It's to the lowest product found. The path's own is +0.18 eV in r²SCAN+rVV10. r²SCAN+rVV10 chose that product, and in RPBE the record's other one is lower.", "r²SCAN+rVV10": 0.14, "HSE06-D3(BJ)": 0.21, "rev-vdW-DF2": 0.22}, {"member": "H₂O", "note": "It's to the lowest product found, which is at another bond or site than the path. The path's own is -0.07 eV in r²SCAN+rVV10.", "r²SCAN+rVV10": -0.47, "HSE06-D3(BJ)": -0.33, "rev-vdW-DF2": -0.37, "RPBE": 0.05}]}]}